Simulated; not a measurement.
{"formula": "Sc3Zr2Al3", "space_group": "Immm", "property": "plasma frequency and Fermi velocity", "method": {"name": "r²SCAN", "program": "The DFT code and BoltzTraP2 26.3.1", "known_error": "In our tests on 28 metals, its plasma frequencies missed the measured ones by 13% in the median and were mostly too high, most of all in the magnets Fe and FeSn, at 1.7 and 2.6 times the measured."}, "notes": ["BoltzTraP2 interpolated the bands from 214 irreducible k-points. The sums over the Fermi surface are at 300 K, without spin–orbit coupling. The plasma frequency is Drude's, unscreened. All electrons are taken to have one mean free path λ, which isn't calculated. Correlations that make electrons heavier are left out."], "structure": {"cell": {"a": 4.147, "b": 4.36, "c": 18.068}, "sites": [["Sc", "2a", 0, 0, 0], ["Sc", "4j", 0.5, 0, 0.3808], ["Zr", "4i", 0, 0, 0.2415], ["Al", "2c", 0.5, 0.5, 0], ["Al", "4j", 0.5, 0, 0.1245]], "relaxed_in": "r²SCAN", "starting_structure": "a calculated one from the Alexandria database"}, "values": {"plasma_frequency_eV": 3.09, "rms_fermi_velocity_1e5_m_per_s": 3.12, "resistivity_times_mean_free_path_1e-16_ohm_m2": 17.2, "lowest_plasma_frequency_eV": 2.82, "highest_plasma_frequency_eV": 3.41, "resistivity_times_mean_free_path_along_best_axis_1e-16_ohm_m2": 15.2, "resistivity_times_mean_free_path_along_worst_axis_1e-16_ohm_m2": 21.0}, "ground_state": {"method": "r²SCAN", "program": "dft", "energy_above_hull_meV_per_atom": 62, "magnetic_order": "none"}, "notes_on_the_results": {"notes": ["The plasma frequency is 3.41 eV along b, 3.02 along a and 2.82 along c, with a root mean square of 3.09. On their own k-mesh, these sums have 0.77 states per eV and atom at the Fermi level.", "The resistivity times λ is 15.2 × 10⁻¹⁶ Ω m² along b, 16.5 along a and 21.0 along c, with a harmonic mean of 17.2."]}, "run_times": {"this_property": ["r²SCAN single point with band energies (8 atoms, 320 k-points, bands at 98 k-points): 20 s on 4 vCPUs (AMD EPYC).", "r²SCAN single point with band energies, 2 runs (8 atoms, 320 k-points): 10 s (bands at 320 k-points) and 11 s (bands at 214 k-points) on 16 vCPUs (AMD EPYC).", "BoltzTraP2, band interpolation and Boltzmann transport, 2 runs (8 atoms, 6 bands): 3 s (98 irreducible k-points) and 3 s (214 irreducible k-points) on 4 vCPUs (AMD EPYC).", "Together these used 7.3 vCPU-minutes."]}}